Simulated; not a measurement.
{"formula": "K2PmBiSe4", "space_group": "P2/m", "property": "effective masses", "method": {"name": "r²SCAN+rVV10 without spin–orbit coupling or phonons, as the bare bands' conductivity masses, averaged over each edge's carriers at 300 K", "program": "Our DFT code and BoltzTraP2 26.3.1", "known_error": "Without spin–orbit coupling, masses in compounds of Tl, Pb, Bi, Po or At can be far off, and in our tests on two lead chalcogenides were about four times the measured ones or more."}, "notes": ["A carrier's mass is the harmonic mean over directions.", "The distance to the next band is the least at one k-point, among the states within 0.1 eV of the edge.", "Spin–orbit coupling on its heavy atoms can change the masses markedly.", "Real 4f levels, which are left out, can lie within the gap, and then take the place of a band edge.", "Coordinates of k are in the reciprocal axes of the conventional cell.", "The remaining notes are on the crystal's structure and ground state.", "Pm is calculated as trivalent, with its 4f electrons held in the core, so their moment and levels are left out. Its PAW file is pslibrary's, regenerated with an added f projector that was set by agreement with VASP.", "Without spin–orbit coupling, the gap in r²SCAN+rVV10 of a compound of Pb, Bi or Po can be far wider than the real one, as it is in PbTe and Bi₂Te₃.", "With spin–orbit coupling a gap in r²SCAN+rVV10 is usually too narrow, so it needn't be nearer the real one than the gap without.", "The ground state's values with spin–orbit coupling are our DFT code's without it, plus the changes that VASP finds in r²SCAN, since our DFT code can't add it with our PAW files that hold 4f electrons in the core."], "caution": "The crystal's structure or ground state is in some doubt; see the notes after the results.", "values": {"electron_mass_mₑ": 0.37, "electron_masses_by_direction_mₑ": {"along b": 0.18, "at 4° from the normal to the bc plane": 0.57, "at 4° from c": 1.1}, "electron_density_of_states_mass_mₑ": 0.69, "effective_density_of_conduction_states_at_300_K_per_cm3": 1.4e+19, "conduction_bottom_at": "zone-boundary point k = (0, 0, 0.5)", "distance_to_the_next_conduction_band_eV": 0.45, "hole_mass_mₑ": 1.1, "hole_masses_by_direction_mₑ": {"along a": 0.46, "along b": 2.3, "normal to the ab plane": 16}, "hole_density_of_states_mass_mₑ": 3.3, "effective_density_of_valence_states_at_300_K_per_cm3": 1.5e+20, "valence_top_at": "zone-boundary point k = (0, 0.5, 0)", "distance_to_the_next_valence_band_eV": 0.2}, "structure": {"cell": {"a": 7.419, "b": 4.27, "c": 7.968, "beta": 107.97}, "sites": [["K", "1a", 0, 0, 0], ["K", "1e", 0.5, 0.5, 0], ["Pm", "1f", 0, 0.5, 0.5], ["Bi", "1g", 0.5, 0, 0.5], ["Se", "2m", 0.2372, 0, 0.7135], ["Se", "2n", 0.2608, 0.5, 0.2851]], "relaxed_in": "r²SCAN+rVV10", "starting_structure": "a calculated one from the Alexandria database"}, "ground_state": {"method": "r²SCAN+rVV10", "program": "our DFT code", "energy_above_hull_meV_per_atom": 1, "magnetic_order_without_4f_moments": "none"}, "notes_on_the_results": {"notes": ["The remaining notes are on the crystal's structure and ground state.", "The ground state's band edges weren't searched for again with spin–orbit coupling, so its gap with that may be too wide."]}, "run_times": {"this_property": ["Our DFT code, r²SCAN+rVV10 single point with band energies, 5 runs (8 atoms, 36 k-points): from 5 s (bands at 254 k-points) to 26 s (bands at 288 k-points) on 16 vCPUs, summing to 50 s.", "BoltzTraP2, band interpolation and Boltzmann transport (8 atoms, 5 bands, 574 irreducible k-points): 9 s on 4 vCPUs (AMD EPYC).", "Together these used 14 vCPU-minutes."]}}